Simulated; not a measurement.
{"formula": "Nb4C3", "space_group": "R3m", "property": "relaxed structure and formation energy", "method": {"name": "r²SCAN", "program": "dft", "known_error": "On alloys and other crystals with few anions or none in our tests, it missed measured formation enthalpies by 0.05 eV per atom and volumes by 1.5% on average. Its competing phases and elements may have used any of our builds. Put on one zero, their energies agreed within 0.13 meV per atom in nine of ten, but about one magnetic run in fifty ended in another state."}, "notes": ["A learned potential took the relaxation's first steps, and DFT finished it. No distortion of lower symmetry was looked for, except any that an order of spins or orbitals brings, so the crystal may be unstable against one.", "The hull is built from a list of measured and predicted phases of these elements, in the same method. Most of those were relaxed by a learned potential and then loosely by DFT, which in a few left the potential's cell as it was.", "In our tests the cohesive energies of 22 transition metals missed by 0.4 eV per atom on average, and a compound carries its elements' errors in proportion.", "The states at the Fermi level are averaged over about 0.1 eV.", "A label such as Nb1 counts that element's sites, in the structure's order.", "The formation energy is relative to bcc Nb and graphite.", "The relaxed crystal is itself among the listed phases, one from the Materials Project."], "structure": {"cell": {"a": 3.14, "c": 30.751}, "sites": [["Nb", "3a", 0, 0, 0], ["Nb", "3a", 0, 0, 0.1646], ["Nb", "3a", 0, 0, 0.416], ["Nb", "3a", 0, 0, 0.5853], ["C", "3a", 0, 0, 0.2939], ["C", "3a", 0, 0, 0.7867], ["C", "3a", 0, 0, 0.8756]], "relaxed_in": "r²SCAN", "before_relaxation": {"source": "a calculated one from the Materials Project", "space_group": "R3m", "cell": {"a": 3.156, "c": 30.867}, "sites": [["Nb", "3a", 0, 0, 0], ["Nb", "3a", 0, 0, 0.1647], ["Nb", "3a", 0, 0, 0.4161], ["Nb", "3a", 0, 0, 0.5855], ["C", "3a", 0, 0, 0.2943], ["C", "3a", 0, 0, 0.7869], ["C", "3a", 0, 0, 0.8754]]}}, "values": {"formation_energy_eV_per_atom": -0.592, "energy_above_hull_meV_per_atom": 86, "cohesive_energy_eV_per_atom": 7.53, "band_gap_eV": 0.0, "states_at_fermi_level_per_eV_per_atom": 0.36, "unenhanced_sommerfeld_coefficient_mJ_per_K2_per_mol_of_atoms": 0.86, "density_g_per_cm3": 7.73, "volume_Å3_per_atom": 12.5, "magnetic_order": "none", "dimensions_of_bonding": 3, "is_polar": true, "nearest_neighbours_Å": {"Nb–C": 2.15}, "neighbours": {"Nb1": "3 C at 2.18 Å and 12 Nb (3 at 3.09, 3 at 3.12 and 6 at 3.14 Å)", "Nb2": "6 C at 2.27 Å and 12 Nb (3 at 3.10, 6 at 3.14 and 3 at 3.24 Å) [NbC₆ trigonal prism]", "Nb3": "3 C at 2.15 Å and 12 Nb (3 at 3.10, 3 at 3.12 and 6 at 3.14 Å)", "Nb4": "6 C (3 at 2.22 and 3 at 2.25 Å) and 12 Nb (3 at 3.09, 6 at 3.14 and 3 at 3.24 Å) [NbC₆ octahedron]", "C1 and C2": "6 Nb at 2.15 to 2.27 Å", "C3": "6 Nb (3 at 2.25 and 3 at 2.27 Å)"}, "lowest_mixture_of_other_formulas": [{"formula": "Nb6C5", "space_group": "P3_112", "share_of_atoms": 0.786, "formation_energy_eV_per_atom": -0.702, "structure_is_by_analogy": true}, {"formula": "Nb2C", "space_group": "Pnma", "share_of_atoms": 0.214, "formation_energy_eV_per_atom": -0.591, "structure_is_from": "the Materials Project"}], "energy_above_that_mixture_meV_per_atom": 86}, "notes_on_the_results": {"notes": ["Through their 3 C, Nb1 and Nb3 each share edges with 3 Nb, and corners with 9 Nb (Nb–C–Nb 92 to 178°). Through their 6 C, Nb2 and Nb4 each share edges with 12 Nb, and corners with 6 Nb (Nb–C–Nb 175 to 179°).", "Another structure of this formula, one from the Materials Project in space group R-3m, lies 32 meV per atom below the crystal. That structure has a formation energy of −0.625 eV per atom and 12.5 Å³ per atom, and is listed with 7 atoms in its primitive cell. On its own mesh of k-points, that structure's gap is zero in r²SCAN.", "No lower state came from starting with parallel spins."]}, "run_times": {"relaxation_and_ground_state": ["The learned potential PET-MAD, first guess at the structure, which DFT may not use (7 atoms): 17 s on 4 vCPUs (AMD EPYC).", "r²SCAN single point, 5 runs (7 atoms): from 8 s (121 k-points, spin-polarised) to 14 s (1,024 k-points) on 4 vCPUs (AMD EPYC), summing to 54 s.", "r²SCAN relaxation (7 atoms, 432 k-points, 6 steps): 16 s on 4 vCPUs (AMD EPYC).", "r²SCAN single point with band energies (7 atoms, 675 k-points, bands at 276 k-points): 22 s on 4 vCPUs (AMD EPYC).", "Together these used 7.3 vCPU-minutes."]}}